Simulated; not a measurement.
{"formula": "Y4Mg3In", "space_group": "R-3m", "property": "plasma frequency and Fermi velocity", "method": {"name": "r²SCAN", "program": "The DFT code and BoltzTraP2 26.3.1", "known_error": "In our tests on 28 metals, its plasma frequencies missed the measured ones by 13% in the median and were mostly too high, most of all in the magnets Fe and FeSn, at 1.7 and 2.6 times the measured."}, "notes": ["BoltzTraP2 interpolated the bands from 1794 irreducible k-points. The sums over the Fermi surface are at 300 K, without spin–orbit coupling. The plasma frequency is Drude's, unscreened. All electrons are taken to have one mean free path λ, which isn't calculated. Correlations that make electrons heavier are left out."], "values": {"plasma_frequency_eV": 2.79, "rms_fermi_velocity_1e5_m_per_s": 3.01, "resistivity_times_mean_free_path_1e-16_ohm_m2": 20.4, "lowest_plasma_frequency_eV": 2.76, "highest_plasma_frequency_eV": 2.8, "resistivity_times_mean_free_path_along_best_axis_1e-16_ohm_m2": 20.0, "resistivity_times_mean_free_path_along_worst_axis_1e-16_ohm_m2": 21.1}, "structure": {"cell": {"a": 5.357, "c": 26.298}, "sites": [["Y", "6c", 0, 0, 0.1257], ["Y", "6c", 0, 0, 0.3759], ["Mg", "3a", 0, 0, 0], ["Mg", "6c", 0, 0, 0.2532], ["In", "3b", 0, 0, 0.5]], "relaxed_in": "r²SCAN", "starting_structure": "a calculated one from the Alexandria database"}, "ground_state": {"method": "r²SCAN", "program": "dft", "energy_above_hull_meV_per_atom": 0, "magnetic_order": "none"}, "notes_on_the_results": {"notes": ["The plasma frequency is 2.80 eV in the ab plane and 2.76 along c, with a root mean square of 2.79. On their own k-mesh, these sums have 0.90 states per eV and atom at the Fermi level.", "The resistivity times λ is 20.0 × 10⁻¹⁶ Ω m² in the ab plane and 21.1 along c, with a harmonic mean of 20.4."]}, "run_times": {"this_property": ["r²SCAN single point with band energies, 2 runs (8 atoms, 242 k-points): 12 s (bands at 48 k-points) and 19 s (bands at 98 k-points) on 4 vCPUs (AMD EPYC).", "r²SCAN single point with band energies, 7 runs (8 atoms, 242 k-points): from 11 s (bands at 290 k-points) to 35 s (bands at 1,794 k-points) on 16 vCPUs (AMD EPYC), summing to 2.0 min.", "BoltzTraP2, band interpolation and Boltzmann transport, 5 runs (8 atoms, 7 bands): from 3 s (48 irreducible k-points) to 19 s (1,794 irreducible k-points) on 4 vCPUs (AMD EPYC), summing to 34 s.", "Together these used 36 vCPU-minutes."]}}